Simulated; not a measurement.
{"formula": "YScSb2", "space_group": "P4/mmm", "property": "Bader charges", "method": {"name": "r²SCAN+rVV10, with Bader's analysis of the density", "program": "our DFT code", "known_error": "In our tests on over 100 crystals, our DFT code's and VASP's mean charges of an element differed by 0.01 e in the median, and by about 0.3 e at most, in perchlorates, where our DFT code's match a calculation with all the electrons."}, "notes": ["A Bader charge is not an oxidation state: in a salt it's usually smaller, and in an alloy it also counts how the atoms share the space.", "Our own script averages the atoms' charges, and gives any maximum of the density on a bond between two like atoms of a non-metal or metalloid to those atoms.", "Electrons between the atoms, as in an electride, count as an atom's unless the density has a maximum there.", "The values leave out spin–orbit coupling."], "caution": "The crystal's structure or ground state is in some doubt; see the notes after the results.", "values": {"mean_charges_e": {"Y": 1.7, "Sc": 1.61, "Sb": -1.66}, "mean_basin_volumes_Å3": {"Y": 16.1, "Sc": 13.0, "Sb": 40.5}}, "structure": {"cell": {"a": 4.269, "c": 6.035}, "sites": [["Y", "1a", 0, 0, 0], ["Sc", "1d", 0.5, 0.5, 0.5], ["Sb", "1b", 0, 0, 0.5], ["Sb", "1c", 0.5, 0.5, 0]], "relaxed_in": "r²SCAN+rVV10", "starting_structure": "a calculated one from the Alexandria database"}, "ground_state": {"method": "r²SCAN+rVV10", "program": "our DFT code", "energy_above_hull_meV_per_atom": 39, "magnetic_order": "none"}, "notes_on_the_results": {"notes": ["The remaining notes are on the crystal's structure and ground state.", "Another structure of this formula, one from Alexandria in space group R-3m, lies 29 meV per atom below the crystal."]}, "run_times": {"this_property": ["Our DFT code, r²SCAN+rVV10 single point with Bader charges (4 atoms, 1,936 k-points): 19 s on 4 vCPUs (Intel Xeon)."]}}